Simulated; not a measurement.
{"formula": "YCuO3", "space_group": "Pbcm", "property": "vacancy", "of": {"defect": "Cu vacancy", "charge": 0}, "method": {"name": "r²SCAN supercell, relaxed in a fixed cell", "program": "dft", "known_error": "In 25 pure metals the vacancy's energy was 0.3 eV from the measured one on average and up to 1.1 eV off, and five vacancies other than O's in compounds with a gap were 0.2 to 1.1 eV too low; no alloy or metallic compound was checked, and of magnetic compounds only two oxides, whose O vacancies were 0.3 and 0.9 eV too high."}, "notes": ["It is in a supercell of 120 atoms that repeats every 10.5 Å.", "In the compound the chemical potential of Cu is at most its element's, and wherever it is lower, the vacancy costs less by as much.", "Only the neutral defect was calculated, though in a crystal with a gap a charged one may cost less.", "The remaining notes are on the crystal's structure and ground state.", "In our tests on oxides and fluorides of Cu or Ag that is beyond divalent, the gap in r²SCAN was typically 45 to 65% narrower than HSE06's, which may itself be too wide."], "caution": "The crystal's structure or ground state is in some doubt; see the notes after the results.", "structure": {"cell": {"a": 3.749, "b": 12.207, "c": 5.274}, "sites": [["Y", "4d", 0.2442, 0.0823, 0.25], ["Cu", "4d", 0.4153, 0.8266, 0.25], ["O", "4c", 0.3449, 0.25, 0], ["O", "8e", 0.2454, 0.5814, 0.5114]], "relaxed_in": "r²SCAN", "starting_structure": "a calculated one from the Alexandria database"}, "values": {"formation_energy_with_its_atom_put_in_its_element_eV": 4.07, "the_same_with_no_atom_moved_eV": 5.55, "element_as": "fcc Cu (space group Fm-3m)", "change_of_net_moment_muB": 1.0}, "ground_state": {"method": "r²SCAN", "program": "dft", "energy_above_hull_meV_per_atom": 8, "magnetic_order": "none"}, "notes_on_the_results": {"notes": ["Relaxing moves the nearest atoms: 4 O by between 0.26 Å inwards and 0.13 Å outwards. The distances that shorten by 0.4 Å or more, to under 3.6 Å, are 1 O–O from 2.52 to 1.34 Å, 2 Cu–O from 3.54 to 3.13 Å, 2 O–O from 3.78 to 3.28 Å and 2 O–O from 3.97 to 3.44 Å.", "The crystal's gap in r²SCAN is 1.33 eV, and the vacancy leaves 1.0 electrons in it, about 0.3 eV above the valence band. Further filled levels lie up to about 0.3 eV above the valence band.", "A learned potential (PET-OMat) gave DFT its first guess. It also pushed the atoms around this vacancy to look for other minima, and the lowest that it reached in that way led DFT to the form that counts. Such a search can miss a still lower one. Four further starting structures for DFT had a new bond between two of the vacancy's anions. Those gave no clearly lower form. Also relaxed: the same site from a starting structure with bonded anions, 0.42 eV higher (its largest move is O's 0.69 Å and its shortest new contact is O–O at 1.38 Å); the same site from a starting structure with bonded anions, 1.01 eV higher (its largest move is O's 2.21 Å, its shortest new contact is O–O at 1.42 Å and its highest filled level lies about 0.5 eV above the valence band); the same site from the undistorted crystal, 1.24 eV higher (its largest move is O's 0.16 Å); the same site from a starting structure with bonded anions, 2.37 eV higher.", "The remaining notes are on the crystal's structure and ground state.", "Only estimates put some other structures of this formula higher, so one may still be lower. They rest partly on a stored DFT result in the DFT code's r²SCAN+rVV10, shifted by a fit to the scale of the DFT code's r²SCAN, and partly on structures that a learned potential relaxed, and DFT didn't."]}, "run_times": {"this_property": ["The learned potential PET-OMat, relaxations of a supercell with a vacancy (119 atoms, 1 defect position): 2.0 min on 16 vCPUs (AMD EPYC).", "r²SCAN relaxation in a fixed cell, 13 runs (4 k-points): from 38 s (120 atoms, 5 steps) to 2.4 min (119 atoms, spin-polarised, 13 steps) on 16 vCPUs (AMD EPYC), summing to 16 min.", "r²SCAN single point, 14 runs (119 atoms, spin-polarised): from 38 s (4 k-points) to 3.9 min (3×3×3 k-mesh) on 16 vCPUs (AMD EPYC), summing to 16 min.", "r²SCAN single point, 2 runs (20 atoms): 9 s (24 k-points) and 20 s (162 k-points) on 4 vCPUs (AMD EPYC).", "Together these used 9.2 vCPU-hours.", "Its runs, timed or not, include those on the perfect crystal, but not any shared ones behind its element's energy."]}}